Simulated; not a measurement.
{"formula": "Sc4SnSbN2", "space_group": "P-6m2", "property": "electric field gradients and quadrupole couplings", "method": {"name": "r²SCAN", "program": "dft", "known_error": "In our tests on 74 crystals, 83 quadrupole couplings of various elements lay typically 10% from the measured ones, and within 25% four times in five, though small ones can be far off."}, "notes": ["The gradients are for atoms at rest. Vzz is the tensor's principal value of largest size. A coupling is the size of eQVzz/h, for the isotope's tabulated quadrupole moment Q (Stone, IAEA, INDC(NDS)-0833, 2021). A site's number counts its element's sites in the structure's order.", "Spin–orbit coupling is left out, which can move the gradients at and beside Sn and Sb. In our tests it moved some heavy elements' by next to nothing, and Bi's in Bi₂Se₃ by over half."], "caution": "Some of these results are doubtful; see the notes after them.", "values": {"sites": {"Sc1": {"Vzz_1e21_V_per_m2": 1.14, "asymmetry": 0.0, "isotope": "45Sc", "quadrupole_coupling_size_MHz": 6.08, "highest_NQR_line_MHz": 1.3}, "Sc2": {"Vzz_1e21_V_per_m2": 1.12, "asymmetry": 0.0, "isotope": "45Sc", "quadrupole_coupling_size_MHz": 5.96, "highest_NQR_line_MHz": 1.28}, "Sn": {"Vzz_1e21_V_per_m2": -33.6, "asymmetry": 0.0}, "Sb": {"Vzz_1e21_V_per_m2": -28.8, "asymmetry": 0.0, "Vzz_axis": "along c", "isotope": "121Sb", "quadrupole_coupling_size_MHz": 378, "highest_NQR_line_MHz": 114}, "N": {"Vzz_1e21_V_per_m2": 0.13, "asymmetry": 0.0, "isotope": "14N", "quadrupole_coupling_size_MHz": 0.063, "highest_NQR_line_MHz": 0.047}}}, "structure": {"cell": {"a": 3.318, "c": 14.183}, "sites": [["Sc", "2g", 0, 0, 0.3352], ["Sc", "2h", "1/3", "2/3", 0.1698], ["Sn", "1a", 0, 0, 0], ["Sb", "1d", "1/3", "2/3", 0.5], ["N", "2i", "2/3", "1/3", 0.2533]], "relaxed_in": "r²SCAN", "starting_structure": "a calculated one from the Open Quantum Materials Database"}, "ground_state": {"method": "r²SCAN", "program": "dft", "energy_above_hull_meV_per_atom": 138, "magnetic_order": "none"}, "notes_on_the_results": {"notes": ["By Löwdin's projections, Sb's p orbital along the axis of Vzz holds 1.44 electrons, and the two across it 1.11 each on average. These counts move charge from anions to cations, so they compare only between sites with like neighbours, and to about 0.03 electron. In our tests such counts followed large changes of a gradient, but not always those of about 10%.", "At Sc1, Sc2, Sn and N, a coarser mesh of k-points may change the gradient by up to a quarter, or by 0.04 × 10²¹ V/m² where it is small."]}, "run_times": {"this_property": ["r²SCAN single point with electric field gradients (8 atoms, 3,750 k-points): 30 s on 16 vCPUs (Intel Xeon).", "r²SCAN single point with electric field gradients (8 atoms, 1,805 k-points): 35 s on 4 vCPUs (Intel Xeon).", "r²SCAN single point (8 atoms, 900 k-points): 35 s on 4 vCPUs (Intel Xeon).", "Together these used 13 vCPU-minutes."]}}